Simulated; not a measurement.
{"formula": "AgInAl4Se8", "space_group": "C2", "property": "dielectric response", "method": {"name": "r²SCAN perturbation theory for the field, and r²SCAN+rVV10 finite displacements for the vibrations, at 0 K", "program": "dft", "known_error": "In our tests against measurements, in r²SCAN, electronic permittivities over 5, in transition metals' compounds, were typically 16% too high (12 crystals), and static ones under 20 in those compounds were 13% off (10, mostly measured at room temperature)."}, "notes": ["In our tests on crystals that have gaps under 1.5 eV and no Pb or Bi, the electronic permittivity was up to 40% off.", "The indices and the reflectance, at normal incidence, hold well below the gap and above the vibrations, and the polarisability is by Clausius and Mossotti's relation. A single permittivity is a mean over directions, and the single index and the reflectance follow from the mean electronic permittivity. The principal indices are listed lowest first, and the birefringence is their spread.", "Tensors have x along a and y in the plane of a and b, and a Born tensor is that of the atom at its site's listed position, with a row for each direction of the field. An element's sites are numbered in the structure's order.", "The listed frequencies are harmonic, at Γ and transverse, with each degenerate set given once. Stability away from Γ wasn't calculated.", "The static permittivity is for a cell that keeps its shape, so it leaves out any part from a piezoelectric strain.", "The remaining notes are on the crystal's structure and ground state.", "r²SCAN+rVV10 puts Cu's and Ag's filled d levels too high, so such a compound's gap is typically 0.6 to 1.1 eV too narrow, and can close."], "caution": "Some of these results are doubtful; see the notes after them.", "structure": {"cell": {"a": 8.102, "b": 10.757, "c": 8.107, "beta": 90.42}, "sites": [["Ag", "2a", 0, 0, 0], ["In", "2b", 0, 0.5121, 0.5], ["Al", "2a", 0, 0.5201, 0], ["Al", "2b", 0, 0.9911, 0.5], ["Al", "4c", 0.2419, 0.7567, 0.243], ["Se", "4c", -0.0013, 0.3735, 0.7663], ["Se", "4c", 0.0105, 0.863, 0.734], ["Se", "4c", 0.227, 0.1411, 0.4978], ["Se", "4c", 0.2393, 0.6441, 0.9938]], "relaxed_in": "r²SCAN+rVV10", "starting_structure": "a calculated one from the Materials Project"}, "values": {"static_permittivity": 8.83, "electronic_permittivity": 6.01, "ionic_permittivity": 2.82, "refractive_index": 2.45, "principal_refractive_indices": [2.439, 2.449, 2.466], "birefringence": 0.027, "reflectance_below_the_gap": 0.177, "electronic_polarisability_Å3_per_formula_unit": 52.7, "static_permittivity_tensor": [[8.65, 0, -0.01], [0, 9.08, 0], [-0.01, 0, 8.76]], "electronic_permittivity_tensor": [[6.08, 0, 0.01], [0, 5.95, 0], [0.01, 0, 6.0]], "born_charges_e": [{"site": "Ag", "mean": 0.98, "tensor": [[1.04, 0, 0.01], [0, 0.87, 0], [-0.05, 0, 1.03]]}, {"site": "In", "mean": 2.87, "tensor": [[3.01, 0, 0.32], [0, 2.56, 0], [-0.32, 0, 3.03]]}, {"site": "Al1", "mean": 2.56, "tensor": [[2.54, 0, -0.47], [0, 2.41, 0], [0.5, 0, 2.73]]}, {"site": "Al2", "mean": 2.54, "tensor": [[2.65, 0, -0.5], [0, 2.51, 0], [0.43, 0, 2.46]]}, {"site": "Al3", "mean": 2.49, "tensor": [[2.33, 0.12, 0.01], [0.06, 2.81, -0.12], [0.01, 0.17, 2.34]]}, {"site": "Se1", "mean": -1.79, "tensor": [[-1.32, 0.64, 0.07], [0.71, -1.74, -0.13], [-0.04, -0.19, -2.3]]}, {"site": "Se2", "mean": -1.68, "tensor": [[-1.48, -0.49, 0.34], [-0.58, -1.74, 0.23], [0.17, 0.36, -1.81]]}, {"site": "Se3", "mean": -1.8, "tensor": [[-2.24, -0.1, -0.06], [-0.02, -1.81, -0.72], [-0.11, -0.6, -1.34]]}, {"site": "Se4", "mean": -1.7, "tensor": [[-1.9, -0.48, -0.04], [-0.37, -1.7, -0.55], [-0.29, -0.52, -1.51]]}], "infrared_active_frequencies_cm-1": [42, 43, 46, 61, 66, 71, 76, 77, 82, 94, 107, 118, 123, 130, 135, 137, 154, 157, 158, 175, 186, 190, 201, 202, 205, 209, 214, 285, 294, 299, 319, 349, 363, 371, 374, 391, 393, 400, 402], "permittivity_that_each_adds": [0.01, 0.13, 0.05, 0.0, 0.14, 0.18, 0.0, 0.07, 0.03, 0.02, 0.01, 0.01, 0.02, 0.09, 0.0, 0.0, 0.02, 0.04, 0.01, 0.02, 0.01, 0.04, 0.14, 0.03, 0.13, 0.06, 0.05, 0.14, 0.43, 0.11, 0.18, 0.03, 0.2, 0.11, 0.1, 0.01, 0.07, 0.0, 0.11], "other_optical_frequencies_cm-1": [], "highest_polar_longitudinal_frequency_cm-1": 419}, "ground_state": {"method": "r²SCAN+rVV10", "program": "dft", "energy_above_hull_meV_per_atom": 1, "magnetic_order": "none"}, "notes_on_the_results": {"notes": ["The least direct gap is only 1.22 eV in r²SCAN+rVV10, whose gaps are usually too narrow, so the electronic permittivity and the figures that grow with it may be too large. In our tests r²SCAN's ε∞ was 7% above measurement in GaAs, but 29% in Cu₂O, whose band edge has d states.", "Of the 2.82 that the ions add to the mean permittivity, 0.43 comes from the vibration at 294 cm⁻¹ (kinetic energy 77% Al and 22% Se). The lowest vibration that adds 0.1 or more is at 43 cm⁻¹ (47% Se, 27% Ag and 19% In), and adds 0.13. The polar vibrations' mean frequency, weighted by what each adds and taken over inverse squares, is 113 cm⁻¹.", "The lowest optical vibration's kinetic energy is 49% Ag and 40% Se, and the highest one's 87% Al and 13% Se."]}, "run_times": {"this_property": ["r²SCAN+rVV10 finite-difference Γ-point phonons with their ground state (14 atoms, 60 k-points): 2.5 min on 16 vCPUs (AMD EPYC).", "r²SCAN DFPT permittivity and Born charges with their ground state (14 atoms, 60 k-points, further k-points of its own for the field's response): 61 s on 16 vCPUs (AMD EPYC).", "Together these used 56 vCPU-minutes."]}}